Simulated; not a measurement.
{"material": "amorphous SiO₂/largely crystalline HfO₂ with an oxide layer of 75% P and 25% Sr", "family": "dipole layers between amorphous silica and largely crystalline hafnia", "design": {"dopant": "Sr", "codopant": "P", "share": 75}, "added_cations_1e14_per_cm2": {"P": 5.44, "Sr": 1.81}, "method": "Learned potentials made this structure. NEP89 quenched the two films, and PET-MAD relaxed them, and then, with every mass set to 25 u, melted the middle of the stack at 5000 K, held it at 3200 K for 4.5 ps, cooled it to 1400 K in 9 ps and then to 100 K, and relaxed it. r²SCAN at 500 eV (PAW, Γ point, dipole correction) then relaxed it for up to 12 steps, towards 0.12 eV/Å. Atoms tagged 0 stayed where the potentials put them, and those tagged 2 moved as one body. The undoped stacks' and crystalline oxides' values were calculated beforehand in the DFT code, with the same PAW files. A threshold shift is the vacuum step of a blank, which is the same stack with a layer of HfO₂, less this stack's. In trials with P alone, no chain of bonds joined the silica to the hafnia in 3 of 16 cells. The shift of such a cell is that of two separate faces with the oxide between them, and not of a bonded gate stack.", "check_against_measurements": "This method missed its check: for six elements, differences between mean shifts were 0.32 V off, where 0.25 was allowed and predicting no change gives 0.44. That supports a large change's direction, and not its size. The other quantities are unchecked. No measured shift was compared for P. Measured with Sr alone, in other stacks: the most negative of five caps of unknown dose (Kirsch et al., Applied Physics Letters, 2008), whose shifts were 0.25 to 0.6 V in size (Sivasubramani et al., VLSI Symposium 2007).", "limits": "There is no silicon channel, gate metal or fixed charge, and the layer was put at the interface by hand. The potentials have no explicit long-range electrostatics. PET-MAD's energies favour large dipoles more than r²SCAN's do, so it probably exaggerates differences between layers. The slab's free faces can set its gap. The melt's height is fixed by an assumed volume for each oxide, which the added thickness mostly repeats.", "note": "This is one small glass. Its step scatters from glass to glass by 0.6 to 1.2 V, depending on the layer, so only the mean of many is a prediction. A state's shares are as the DFT code divides it among the atoms, and another division would give other shares.", "zero_of_the_shifts": "The blank only adds HfO₂ to HfO₂, which should shift nothing, yet its vacuum step lies 0.26 ± 0.05 V from that of the stack with no layer, for an unknown cause. So the zero of these shifts is unsure by about that much, and those from the blank were mostly more negative than the measured ones.", "threshold_shift_of_all_cells_V": {"mean": -0.526, "standard_error": 0.096, "cells": 126, "mean_from_the_stack_with_no_layer": -0.262}, "r2SCAN": {"vacuum_step_hafnia_less_silica_eV": -0.629, "slab_gap_eV": 4.192, "highest_filled_state_shares": {"O": 0.94, "Si": 0.0, "Hf": 0.06, "Sr": 0.0, "P": 0.0}, "lowest_empty_state_shares": {"O": 0.4, "Si": 0.01, "Hf": 0.56, "Sr": 0.0, "P": 0.03}, "threshold_shift_V": -0.347, "largest_force_left_eV_per_angstrom": 0.105, "dopants": {"P": {"effective_coordination_number": 3.88, "oxygen_bond_angstrom": 1.536, "share_of_its_oxygens_on_Si": 0.14, "share_of_its_oxygens_on_Hf": 0.55}, "Sr": {"effective_coordination_number": 4.75, "oxygen_bond_angstrom": 2.528, "share_of_its_oxygens_on_Si": 0.11, "share_of_its_oxygens_on_Hf": 0.33}}, "Si_O_Si_bridges": 46, "oxygens_on_one_Si": 4, "O_O_bonds": 0}, "structure_from_the_learned_potentials": {"cell_angstrom": [10.5, 10.5, 30.0], "elements": "O O O O O O Si O Si Si Si O O O O O Si Si Si O O O O O O Si Si Si O O O Si O O O O Si O O O O Si O O O O Si Si O O Si Si O O Si O O O O O Si Si Si Si O O O Si O O O Si O O Hf O O Hf O Hf O O O Hf O Hf O O O O Hf O Hf Hf Hf Hf O O O O O O Hf O O O Hf O Hf O O O O Hf O O Hf Hf O O O Hf O O Hf O Hf O O O Hf Hf O O O Hf Hf O O O O Hf O O O Sr O O P O P O O O O P P P O O O O O Sr O O O O P", "tags": "1011100110110100010100100110001000010111100100001000111100111110010101012111221222212211122121112112112221111211222212122112211221112212211122211111111111111111111111111", "positions_angstrom": [[7.742, 2.616, 9.766], [5.072, 6.774, 6.414], [6.254, 5.137, 8.964], [8.137, 4.372, 11.73], [1.147, 8.257, 11.884], [7.881, 7.636, 6.077], [1.552, 8.604, 6.419], [5.696, 7.647, 13.225], [4.676, 5.284, 9.46], [4.148, 9.952, 6.252], [8.147, 0.113, 11.657], [5.018, 6.771, 10.127], [2.979, 3.093, 6.321], [3.573, 2.101, 12.21], [3.766, 5.393, 8.144], [9.77, 1.144, 8.509], [4.413, 2.364, 6.553], [5.64, 9.209, 13.181], [8.202, 1.289, 8.912], [4.078, 4.18, 10.484], [1.189, 4.68, 7.903], [5.832, 3.13, 6.245], [1.794, 0.223, 12.07], [2.469, 7.542, 7.284], [9.342, 5.638, 5.356], [0.9, 6.746, 11.414], [3.374, 0.539, 11.795], [9.357, 4.074, 5.802], [6.7, 7.83, 8.268], [0.802, 9.751, 7.283], [1.113, 6.592, 9.814], [0.252, 5.694, 8.764], [4.373, 0.968, 5.704], [9.897, 6.681, 7.764], [2.63, 5.498, 5.821], [7.812, 6.722, 10.417], [3.447, 0.871, 8.706], [8.168, 1.677, 12.124], [0.629, 9.859, 9.864], [5.977, 3.077, 11.869], [9.904, 6.323, 11.873], [7.42, 2.819, 6.525], [1.883, 1.278, 8.523], [2.521, 6.036, 14.65], [0.444, 3.66, 5.714], [4.423, 2.023, 8.141], [1.805, 4.212, 6.446], [0.62, 0.262, 8.522], [6.978, 9.88, 12.498], [3.784, 10.035, 7.844], [9.432, 7.019, 6.223], [6.34, 7.835, 6.691], [4.336, 10.0, 12.558], [9.678, 4.906, 9.689], [6.535, 6.715, 9.442], [3.95, 4.454, 13.122], [8.34, 2.939, 5.116], [7.462, 1.465, 7.458], [1.926, 5.725, 12.129], [3.749, 0.488, 10.23], [4.419, 3.431, 11.892], [8.844, 5.565, 10.917], [2.423, 4.964, 13.433], [3.541, 6.37, 6.869], [8.438, 3.956, 7.2], [7.889, 0.085, 10.011], [2.795, 9.296, 5.547], [7.512, 2.932, 11.345], [5.598, 9.187, 6.127], [9.635, 10.018, 12.009], [0.24, 7.899, 5.68], [0.645, 9.738, 11.468], [7.854, 3.123, 22.865], [0.947, 1.476, 14.862], [8.075, 6.635, 20.773], [5.027, 4.523, 17.393], [7.853, 10.124, 22.866], [4.015, 1.369, 23.363], [5.036, 9.039, 17.244], [1.349, 6.618, 24.458], [7.897, 1.371, 24.823], [10.381, 6.62, 23.064], [10.38, 3.12, 23.066], [7.572, 3.238, 20.719], [2.644, 4.869, 24.834], [1.35, 3.118, 24.458], [5.846, 3.183, 19.673], [2.106, 6.788, 17.009], [1.269, 1.286, 20.667], [7.897, 4.87, 24.821], [6.604, 3.118, 24.452], [6.27, 10.17, 19.255], [9.267, 4.869, 23.35], [2.161, 3.364, 20.782], [2.368, 6.793, 20.785], [2.451, 10.115, 20.802], [0.203, 1.368, 24.878], [8.939, 4.827, 21.254], [3.821, 1.39, 21.222], [5.457, 1.368, 24.884], [3.802, 4.764, 21.186], [1.113, 0.982, 17.636], [1.35, 10.118, 24.458], [0.203, 4.87, 24.88], [2.603, 6.622, 22.876], [1.302, 5.138, 20.772], [4.906, 4.968, 19.439], [6.585, 8.179, 20.664], [1.944, 2.808, 17.611], [10.38, 10.118, 23.067], [7.619, 6.181, 16.404], [3.301, 3.24, 19.078], [5.128, 10.118, 23.071], [6.604, 6.617, 24.452], [2.644, 1.372, 24.835], [5.456, 8.367, 24.883], [1.211, 10.316, 15.963], [9.267, 1.369, 23.351], [9.12, 1.269, 21.182], [2.602, 3.123, 22.875], [7.854, 6.622, 22.865], [5.012, 8.5, 19.374], [1.376, 8.467, 20.469], [2.645, 8.371, 24.832], [4.016, 8.368, 23.361], [6.631, 1.315, 21.028], [5.118, 1.311, 19.62], [5.457, 4.868, 24.883], [7.896, 8.37, 24.82], [8.567, 2.721, 19.036], [7.681, 10.003, 20.749], [10.118, 1.504, 19.476], [0.202, 8.367, 24.88], [5.128, 3.118, 23.071], [3.466, 2.953, 16.228], [6.604, 10.117, 24.453], [9.268, 8.368, 23.35], [6.565, 5.296, 20.501], [7.82, 8.56, 17.299], [3.875, 8.464, 21.238], [5.128, 6.618, 23.069], [4.015, 4.868, 23.362], [2.602, 10.124, 22.876], [9.019, 8.419, 21.262], [9.041, 10.162, 18.916], [5.682, 5.907, 14.811], [3.876, 7.838, 15.429], [8.185, 0.502, 16.696], [2.359, 7.257, 15.649], [0.718, 3.19, 19.124], [0.462, 2.974, 14.811], [1.479, 8.383, 15.102], [10.099, 9.399, 16.759], [5.458, 9.695, 14.838], [6.148, 6.952, 18.286], [7.56, 6.991, 17.667], [8.762, 9.822, 17.394], [4.949, 3.155, 16.632], [5.399, 1.956, 17.481], [1.427, 3.72, 13.805], [8.587, 6.649, 18.739], [3.693, 10.179, 19.24], [5.872, 3.358, 15.427], [8.046, 2.918, 16.536], [9.523, 3.076, 14.476], [3.795, 6.733, 19.336], [3.234, 10.229, 15.946], [0.719, 3.606, 16.203], [4.442, 9.282, 15.918]]}, "structure_after_r2SCAN": {"cell_angstrom": [10.5, 10.5, 30.0], "elements": "O O O O O O Si O Si Si Si O O O O O Si Si Si O O O O O O Si Si Si O O O Si O O O O Si O O O O Si O O O O Si Si O O Si Si O O Si O O O O O Si Si Si Si O O O Si O O O Si O O Hf O O Hf O Hf O O O Hf O Hf O O O O Hf O Hf Hf Hf Hf O O O O O O Hf O O O Hf O Hf O O O O Hf O O Hf Hf O O O Hf O O Hf O Hf O O O Hf Hf O O O Hf Hf O O O O Hf O O O Sr O O P O P O O O O P P P O O O O O Sr O O O O P", "tags": "1011100110110100010100100110001000010111100100001000111100111110010101012111221222212211122121112112112221111211222212122112211221112212211122211111111111111111111111111", "positions_angstrom": [[7.785, 2.633, 9.742], [5.072, 6.774, 6.414], [6.284, 5.158, 8.928], [8.159, 4.389, 11.731], [1.172, 8.29, 11.87], [7.881, 7.636, 6.077], [1.552, 8.604, 6.419], [5.685, 7.744, 13.125], [4.708, 5.288, 9.438], [4.148, 9.952, 6.252], [8.231, 0.145, 11.616], [5.043, 6.769, 10.118], [2.979, 3.093, 6.321], [3.585, 2.191, 12.202], [3.766, 5.393, 8.144], [9.77, 1.144, 8.509], [4.413, 2.364, 6.553], [5.72, 9.304, 13.107], [8.202, 1.289, 8.912], [4.141, 4.157, 10.43], [1.189, 4.68, 7.903], [5.832, 3.13, 6.245], [1.84, 0.268, 12.06], [2.469, 7.542, 7.284], [9.342, 5.638, 5.356], [0.974, 6.774, 11.404], [3.41, 0.626, 11.799], [9.357, 4.074, 5.802], [6.7, 7.83, 8.268], [0.802, 9.751, 7.283], [1.121, 6.595, 9.797], [0.252, 5.694, 8.764], [4.373, 0.968, 5.704], [9.897, 6.681, 7.764], [2.63, 5.498, 5.821], [7.842, 6.723, 10.429], [3.447, 0.871, 8.706], [8.278, 1.704, 12.084], [0.676, 9.86, 9.853], [6.028, 2.989, 11.791], [9.99, 6.288, 11.868], [7.42, 2.819, 6.525], [1.883, 1.278, 8.523], [3.008, 6.407, 14.501], [0.444, 3.66, 5.714], [4.423, 2.023, 8.141], [1.805, 4.212, 6.446], [0.62, 0.262, 8.522], [7.05, 9.902, 12.388], [3.784, 10.035, 7.844], [9.432, 7.019, 6.223], [6.34, 7.835, 6.691], [4.4, 10.142, 12.601], [9.681, 4.902, 9.678], [6.561, 6.719, 9.45], [4.213, 4.595, 13.02], [8.34, 2.939, 5.116], [7.462, 1.465, 7.458], [2.116, 5.879, 12.091], [3.778, 0.524, 10.232], [4.506, 3.468, 11.863], [8.889, 5.571, 10.924], [2.773, 5.244, 13.397], [3.541, 6.37, 6.869], [8.438, 3.956, 7.2], [7.919, 0.085, 9.986], [2.795, 9.296, 5.547], [7.57, 2.938, 11.325], [5.598, 9.187, 6.127], [9.698, 10.047, 11.983], [0.24, 7.899, 5.68], [0.705, 9.772, 11.458], [8.756, 3.654, 22.764], [1.443, 1.748, 14.828], [8.934, 7.156, 20.682], [5.737, 4.996, 17.209], [8.755, 10.655, 22.765], [4.917, 1.9, 23.262], [5.774, 9.389, 17.175], [2.252, 7.149, 24.357], [8.8, 1.902, 24.722], [11.284, 7.151, 22.963], [11.283, 3.651, 22.965], [8.419, 3.789, 20.618], [3.547, 5.4, 24.733], [2.252, 3.649, 24.357], [6.798, 3.718, 19.364], [2.411, 6.898, 16.893], [2.118, 1.776, 20.598], [8.799, 5.402, 24.72], [7.506, 3.649, 24.351], [7.059, 10.715, 19.18], [10.169, 5.4, 23.249], [3.058, 3.836, 20.697], [3.224, 7.284, 20.688], [3.297, 10.618, 20.715], [1.106, 1.9, 24.778], [9.812, 5.359, 21.145], [4.672, 1.949, 21.122], [6.36, 1.899, 24.783], [4.713, 5.258, 21.047], [1.837, 1.408, 17.61], [2.252, 10.649, 24.358], [1.105, 5.401, 24.779], [3.506, 7.153, 22.776], [2.203, 5.618, 20.71], [5.788, 5.492, 19.306], [7.441, 8.692, 20.538], [2.666, 3.255, 17.555], [11.282, 10.649, 22.966], [8.357, 6.732, 16.281], [4.146, 3.636, 18.96], [6.03, 10.65, 22.97], [7.506, 7.148, 24.351], [3.547, 1.903, 24.734], [6.359, 8.898, 24.782], [1.818, 10.667, 15.983], [10.17, 1.9, 23.25], [9.966, 1.764, 21.109], [3.504, 3.654, 22.774], [8.757, 7.154, 22.764], [5.833, 9.016, 19.307], [2.245, 8.972, 20.369], [3.547, 8.902, 24.731], [4.919, 8.899, 23.26], [7.452, 1.9, 20.915], [5.924, 1.88, 19.506], [6.359, 5.399, 24.782], [8.798, 8.901, 24.719], [9.443, 3.218, 18.965], [8.488, 10.54, 20.682], [10.955, 1.982, 19.422], [1.105, 8.898, 24.779], [6.03, 3.65, 22.97], [4.101, 3.459, 16.091], [7.506, 10.648, 24.352], [10.17, 8.9, 23.249], [7.415, 5.777, 20.458], [8.485, 9.052, 17.358], [4.745, 8.981, 21.134], [6.031, 7.149, 22.968], [4.917, 5.399, 23.261], [3.504, 10.656, 22.775], [9.861, 8.943, 21.155], [9.8, 10.663, 18.894], [6.319, 6.28, 14.865], [4.364, 8.037, 15.679], [9.047, 0.908, 16.618], [2.808, 7.508, 15.626], [1.561, 3.681, 19.102], [0.899, 3.228, 14.852], [2.062, 8.728, 15.085], [10.832, 9.669, 16.863], [5.837, 9.83, 14.727], [6.935, 7.321, 18.258], [8.329, 7.443, 17.598], [9.512, 10.237, 17.408], [5.598, 3.621, 16.459], [6.071, 2.418, 17.288], [1.788, 4.033, 13.85], [9.396, 7.09, 18.618], [4.517, 10.707, 19.146], [6.493, 3.797, 15.235], [8.591, 3.281, 16.615], [9.955, 3.302, 14.537], [4.606, 7.238, 19.206], [3.809, 10.501, 16.041], [1.198, 3.823, 16.242], [4.966, 9.508, 15.951]]}, "run_times": ["melt and quench of 2 cells with the learned potential PET-MAD, 64 runs (169 atoms): 3,320 to 8,867 s each on 4 vCPUs (AMD EPYC).", "r²SCAN relaxation, 127 runs (169 atoms): 142 to 1,340 s each on 16 vCPUs (AMD EPYC, Intel Xeon).", "HSE06 single point, 4 runs (169 atoms): 420 to 1,516 s each on 16 vCPUs (AMD EPYC, Intel Xeon)."]}